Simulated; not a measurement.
{"formula": "PtSi2", "space_group": "Pnnm", "property": "electron–phonon coupling and superconductivity", "method": {"name": "Harmonic phonons and their coupling to the electrons by linear response in r²SCAN, without spin–orbit coupling, and then the isotropic Eliashberg equations, with an assumed μ* of 0.13, the conventional value (arXiv:cond-mat/9604124), which we take at the phonons' root mean square energy", "program": "dft", "known_error": "In our tests on 39 superconductors it gave 0.3 to 5.5 times the measured transition temperature, and typically 1.3 times, on 20 its λ was typically 1.5 times the value inferred from experiment, and a few metals that hardly superconduct, or don't, got transitions of up to 12 K."}, "notes": ["The mesh of phonons stands for a supercell 11 Å wide. The electrons' smearing of 0.4 eV, with which the phonons were calculated, can hide a weak charge-density wave. For the sums over the Fermi surface, the phonons and their coupling were interpolated onto a much denser mesh.", "With an eighth of the points on the mesh for the Fermi surface, λ comes out within 1%, and the transition within 0.1 K. The full mesh's density of states is within 3% of the converged one. The phonons' own mesh wasn't refined. At q = (0, 0, 0.5), q = (0, 0.5, 0), q = (0.5, 0, 0) and q = (0.5, 0.5, 0.5) in the reciprocal axes of the cell that is given, where a distortion would double the primitive cell, the phonons are merely interpolated, so an instability there could be missed.", "Spin–orbit coupling is left out, which may matter with Pt.", "Our own script gets the gap at 0 K, which is Δ and not 2Δ, from the isotropic transition by Mitrović's fit, the coherence length from that gap, and the penetration depth from λ and the plasma energy, as means over directions for a crystal without defects."], "caution": "Some of these results are doubtful; see the notes after them.", "values": {"electron_phonon_coupling_lambda": 0.42, "lambda_by_the_element_that_moves": {"Pt": 0.22, "Si": 0.19}, "three_lowest_branches_share_of_lambda_percent": 38, "most_strongly_coupled_share_of_the_zone_that_gives_half_of_lambda_percent": 30, "superconducting_temperature_K": 0.41, "superconducting_temperature_at_other_mu_star_K": {"0.10": 0.9, "0.16": 0.15}, "superconducting_temperature_anisotropic_K": 0.59, "superconducting_temperature_by_mcmillans_formula_K": 0.51, "superconducting_temperature_by_allen_and_dynes_formula_K": 0.52, "superconducting_gap_meV": 0.062, "london_penetration_depth_nm": 58, "coherence_length_nm": 1300, "sommerfeld_coefficient_with_phonon_enhancement_mJ_per_K2_per_mol_of_formula_units": 3.5, "states_of_both_spins_at_fermi_level_per_eV_per_atom": 0.34, "plasma_energy_eV": 4.1, "root_mean_square_fermi_speed_1e6_m_per_s": 0.54, "coupling_weighted_logarithmic_mean_phonon_energy_meV": 18, "coupling_weighted_root_mean_square_phonon_energy_meV": 26, "lambda_times_mean_square_phonon_energy_meV2": 280, "phonon_energy_below_which_half_of_lambda_lies_meV": 15, "highest_phonon_energy_meV": 57}, "structure": {"cell": {"a": 5.621, "b": 6.05, "c": 2.821}, "sites": [["Pt", "2a", 0, 0, 0], ["Si", "4g", 0.1629, 0.3773, 0]], "relaxed_in": "r²SCAN", "starting_structure": "a calculated one from the Alexandria database"}, "ground_state": {"method": "r²SCAN", "program": "dft", "energy_above_hull_meV_per_atom": 42, "magnetic_order": "none"}, "notes_on_the_results": {"notes": ["The anisotropic transition temperature is from equations that let the gap vary over the Fermi surface, and follow the density of states away from the Fermi level. At a quarter of that temperature, the middle 90% of the states at the Fermi level have gaps of 0.056 to 0.121 meV, a spread of 78% of their mean. With a transition under 1 K, that spread is unsure, and isn't among the values.", "The remaining notes are on the crystal's structure and ground state.", "Another structure of this formula, one built by analogy with a form of NiSi₂, in space group Fm-3m, lies 11 meV per atom below the crystal."]}, "run_times": {"this_property": ["r²SCAN single point, 2 runs (6 atoms): 4 s (108 k-points) and 9 s (864 k-points) on 4 vCPUs (Intel Xeon 6975P-C).", "r²SCAN relaxation (6 atoms, 400 k-points, 5 steps): 5 s on 4 vCPUs (AMD EPYC 9R45).", "r²SCAN DFPT electron–phonon coupling with its ground state, Boltzmann resistivity and Eliashberg equations (6 atoms, 324 k-points, 12-point q-mesh, 6,144-point fine k- and q-mesh): 32 min on 16 vCPUs (AMD EPYC).", "Together these used 8.6 vCPU-hours."]}}